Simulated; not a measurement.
{"formula": "NbRu", "space_group": "P4/mmm", "property": "magnetic moments under pressure", "method": {"name": "r²SCAN, from cells of slightly less and more volume with the shape and atoms relaxed, at 0 K", "program": "dft", "known_error": "In our tests of r²SCAN on three strongly magnetic metals, the net moment's fall with pressure was within 12% of the measured one in two of them, but three times too small in YFe₂, and in 29 crystals whose d ln m/d ln V was 1 or more, another meta-GGA found no magnetic order in half, and typically differed by a factor of two in the rest."}, "caution": "Some of these results are doubtful; see the notes after them.", "structure": {"cell": {"a": 3.22, "c": 3.05}, "sites": [["Nb", "1a", 0, 0, 0], ["Ru", "1d", 0.5, 0.5, 0.5]], "relaxed_in": "r²SCAN", "starting_structure": "a calculated one from the Materials Project"}, "values": {"log_moment_slope_with_log_volume": 5.27, "hydrostatic_bulk_modulus_GPa": 239}, "ground_state": {"method": "r²SCAN", "program": "dft", "energy_above_hull_meV_per_atom": 94, "magnetic_order": "ferromagnetic"}, "notes_on_the_results": {"notes": ["With 2% less and more volume (steps of 0.02 in ln V), and the shape and atoms relaxed, in the same magnetic order, the pressure changes by +4.98 and −4.57 GPa, which is a bulk modulus of 239 GPa. Each 1% of volume changes a by 0.31% and c by 0.38%.", "The integral of the spin density's size, which is 0.25 μB per atom, changes by −10.83% when squeezed and by +10.26% when stretched, so d ln m/d ln V is 5.27. The net moment changes by −0.047 and +0.043 μB per formula unit.", "In this method a strain lowers the structure's energy, so it is mechanically unstable, and these results are for it with its symmetry kept.", "The remaining notes are on the crystal's structure and ground state.", "The crystal's relaxation began in space group Pm-3m with 2 atoms in the primitive cell, and didn't keep that symmetry.", "The crystal lies 94 meV per atom above another structure of this formula, one built by analogy with a form of Nb₅VRu₆, in space group Immm.", "DFT often gives a metal weak moments that the real one lacks, so this one's may not be real.", "The ground state leaves out spin–orbit coupling, which is strong on Ru, and can change or remove the moments, and with them the order and any gap."]}, "run_times": {"this_property": ["r²SCAN relaxation in a fixed cell, 7 runs (8 atoms, 676 k-points, spin-polarised, 1 step): 10 to 25 s each on 16 vCPUs (AMD EPYC), summing to 1.9 min."]}}